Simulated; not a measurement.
{"what": "The passage of one Mg atom through monolayer 1H-MoSe₂ with two neighbouring empty Se columns.", "series": ["Metals through monolayer 1H-MoSe₂ with two neighbouring empty Se columns (the metal changes)", "Mg through openings in monolayer 1H-MoSe₂ (the opening changes)"], "method": "Plane-wave PAW DFT in our DFT code, with a smooth cutoff about 450 eV, Gaussian smearing of 0.01 eV, a dipole correction and a search for lower electronic states at each minimum and top. Structures, and every value that names no other method, are from r²SCAN+rVV10 on Γ alone, at its own lattice constant. The values of HSE06+rVV10, rev-vdW-DF2, RPBE are single points at those structures, and not their own minima or saddles. HSE06's rVV10 has our DFT code's own fitted damping. RPBE has no dispersion. Each value under energies includes the change that r²SCAN+rVV10 gave on a Γ-centred 3×3 k-mesh. The periodic cell is neutral, with one guest, and the sheet free-standing, with no substrate, metal film or field. Energies are static, with no zero-point or thermal terms, and with collinear spin and no spin–orbit coupling.", "search": "The learned potential PET-MAD-S 1.6 proposed the structures: it dropped the atom on up to ten spots of each face (or of one, where they're alike) and put it at 16 random places in the sheet, all within 3.1 Å of the defect's middle, and relaxed 13 ways through, of which 1 had its minima relaxed in DFT. The minima and tops given here were then relaxed in r²SCAN+rVV10, with every atom free and the cell fixed, the tops by a climbing elastic band. The atom was also dropped into the widest channel in r²SCAN+rVV10 itself. The path is the lowest over all those hops, which may be joined through copies by symmetry. Hops that looked far lower than the highest weren't climbed. No path was tried on which the atom stays behind in place of one of the sheet's, so a lower route may exist.", "lab_check": "The barriers are unchecked, as we found no measured one for a metal's passage through a known opening. Against related measurements, mostly on supported sheets or bulk crystals, r²SCAN+rVV10 missed two of our marks. Taking a top under the free atom's energy plus 0.3 eV as passable, it gave 4 of 5 reported outcomes (3 of them inferred with DFT's help), but not the only one that was blocked, Au at bilayer silica. For K on graphene it gave a binding 46% (0.46 eV) stronger, and a height just over 7% lower, than those on graphite, against marks of 25% and 7%. It met our marks on 6 bond lengths in graphene's holes (1.2% off on average; 4 are EXAFS fits of N-doped carbon powders) and on adatoms' sites and magnetism (5 of 6 right, but not Co's site).", "known_errors": "The search can miss a lower path or minimum. A second one, with other random starts and twice the effort, moved 5 of 58 random cases' barriers by over 0.1 eV: one down by 0.4 eV (53%), and four up by 8 to 14%. Another learned potential led DFT to a barrier over 0.1 eV lower in 2 of 27 (by 4 to 5%), and to such a deeper minimum in 1 of 28 (by 7% of its binding). Cells about twice as large moved 10 barriers by 0.05 eV on average (1.5% of their mean, but 45% of the smallest), and their binding energies by up to 7%, though the cases that depend most on the k-mesh weren't among them. In 4 cases VASP, on the same structures, differed by up to 0.02 eV in the barrier (at most 8%) and up to 0.13 eV in the binding energy (29% of that one).", "definitions": "A minimum counts if the guest has pulled none of the sheet's atoms from its place and lies within 3.9 Å of the defect's axis, or else only where no other was found. A landing is the lowest such one that an atom dropped from that side relaxed into, which can lie within the sheet, or at which the proposed paths stopped at over 2.2 Å from the middle on that side, if the way from there has the same top. A barrier is the path's top over that landing, so it leaves out the energy to get away again afterwards. The binding energy is the free atom's and the empty sheet's, less that of the deepest minimum that counts, which needn't lie on the path. A height is over the sheet's middle plane, as that lies about the atom. The solid metal is hcp Mg.", "empty_sheet": {"cell": "Mo27Se50", "unstrained_lattice_constant_A": 3.304, "faces_are_alike": true, "widest_straight_channel_radius_to_the_nuclei_A": 2.0, "cell_moment_muB": {"r²SCAN+rVV10": 0.0, "HSE06+rVV10": 0.0, "rev-vdW-DF2": 0.0, "RPBE": 0.0}, "highest_filled_and_lowest_empty_level_from_the_upper_vacuum_eV": {"r²SCAN+rVV10": [-5.41, -4.77], "HSE06+rVV10": [-5.7, -4.52]}, "about": "This is the lowest form that was found from starts near the plain cut. One whose atoms have hopped to other sites could be lower.", "largest_move_as_the_opening_relaxed_A": 1.86}, "free_atom_moment_muB": {"r²SCAN+rVV10": 0.0, "HSE06+rVV10": 0.0, "rev-vdW-DF2": 0.0, "RPBE": 0.0}, "outcome": "In r²SCAN+rVV10 the cell's moment is 0 μB at the upper landing and 2 at the top, so the barrier assumes that the spin changes freely on the way. In r²SCAN+rVV10 the opening holds the atom 2.0 eV more tightly than the perfect sheet does, so getting away costs more than passing.", "energies": {"barrier_from_above_eV": {"r²SCAN+rVV10": 0.54, "HSE06+rVV10": 0.32, "rev-vdW-DF2": 0.74, "RPBE": 0.76}, "binding_energy_eV": {"r²SCAN+rVV10": 2.43, "HSE06+rVV10": 2.44, "rev-vdW-DF2": 2.06, "RPBE": 1.66}, "top_over_the_free_atom_eV": {"r²SCAN+rVV10": -1.78, "HSE06+rVV10": -2.12, "rev-vdW-DF2": -1.13, "RPBE": -0.73}, "top_over_the_deepest_minimum_eV": {"r²SCAN+rVV10": 0.65, "HSE06+rVV10": 0.32, "rev-vdW-DF2": 0.94, "RPBE": 0.92}, "deepest_minimum_over_the_solid_metal_eV": {"r²SCAN+rVV10": -0.62}, "top_over_the_solid_metal_eV": {"r²SCAN+rVV10": 0.03}, "deepest_minimum_over_an_adatom_on_the_perfect_sheet_eV": {"r²SCAN+rVV10": -2.0, "HSE06+rVV10": -2.05, "rev-vdW-DF2": -1.72, "RPBE": -1.64}, "top_over_an_adatom_on_the_perfect_sheet_eV": {"r²SCAN+rVV10": -1.36, "HSE06+rVV10": -1.73, "rev-vdW-DF2": -0.78, "RPBE": -0.72}}, "agreement": {"barrier_from_above": "The 4 functionals span 0.44 eV (81% of r²SCAN+rVV10's value), and agree on the sign.", "binding_energy": "The 4 functionals span 0.78 eV (32% of r²SCAN+rVV10's value), and agree on the sign.", "top_over_the_free_atom": "The 4 functionals span 1.39 eV (78% of r²SCAN+rVV10's value), and agree on the sign."}, "rates": {"about": "log₁₀ of the passages a second of an atom at the upper landing, by Arrhenius's law with an assumed, and not calculated, attempt frequency of 10¹³ per second. It leaves out getting away on the far side, and the atom's leaving by easier ways.", "at_100_C": {"r²SCAN+rVV10": 5.7, "HSE06+rVV10": 8.7, "rev-vdW-DF2": 3.0, "RPBE": 2.7, "spread_in_decades": 5.9}, "at_400_C": {"r²SCAN+rVV10": 9.0, "HSE06+rVV10": 10.6, "rev-vdW-DF2": 7.5, "RPBE": 7.3, "spread_in_decades": 3.3}}, "landing_from_above": {"height_A": 1.69, "nearest_neighbours_A": {"Se": [2.56, 2.69], "Mo": [2.64, 3.0]}, "guest_hirshfeld_moment_muB": 0.0, "guest_bader_charge_e": 1.52, "largest_move_of_a_sheet_atom_A": 0.36, "cell_moment_muB": {"r²SCAN+rVV10": 0.0, "HSE06+rVV10": 0.0, "rev-vdW-DF2": 0.0, "RPBE": 0.0}, "highest_filled_and_lowest_empty_level_from_the_upper_vacuum_eV": {"r²SCAN+rVV10": [-5.11, -4.55], "HSE06+rVV10": [-5.37, -4.41]}}, "deepest_minimum": {"height_A": 1.99, "nearest_neighbours_A": {"Se": [2.59], "Mo": [2.73, 2.85, 2.85]}, "guest_hirshfeld_moment_muB": 0.0, "guest_bader_charge_e": 1.54, "sheet_bonds_opened": ["Mo–Se from 2.53 to 3.67 Å"], "sheet_bonds_made": ["Mo–Se from 4.20 to 2.63 Å"], "largest_move_of_a_sheet_atom_A": 1.47, "cell_moment_muB": {"r²SCAN+rVV10": 0.0, "HSE06+rVV10": 0.0, "rev-vdW-DF2": 0.0, "RPBE": 0.0}, "highest_filled_and_lowest_empty_level_from_the_upper_vacuum_eV": {"r²SCAN+rVV10": [-5.12, -4.38], "HSE06+rVV10": [-5.41, -4.21]}}, "top_of_the_path": {"height_A": 0.0, "nearest_neighbours_A": {"Mo": [2.52, 2.53, 2.91, 3.1], "Se": [2.8, 2.81]}, "guest_hirshfeld_moment_muB": 0.18, "guest_bader_charge_e": 1.51, "largest_move_of_a_sheet_atom_A": 0.61, "cell_moment_muB": {"r²SCAN+rVV10": 2.0, "HSE06+rVV10": 2.0, "rev-vdW-DF2": 2.0, "RPBE": 2.0}, "highest_filled_and_lowest_empty_level_from_the_upper_vacuum_eV": {"r²SCAN+rVV10": [-5.32, -4.73], "HSE06+rVV10": [-5.53, -4.58]}, "energy_of_bending_the_sheet_alone_eV": 0.91}, "path": {"about": "From above to below, in r²SCAN+rVV10, without the finer mesh. Energies count from the landing from above, and the images' include the smearing's entropy.", "steps": [{"minimum_eV": 0.0, "height_A": 1.69, "nearest_neighbours_A": {"Se": [2.56, 2.69], "Mo": [2.64, 3.0]}}, {"hop": "climbed", "top_eV": 0.55, "images_height_A": [1.69, 1.2, 0.63, 0.0, -0.63, -1.22, -1.69], "images_eV": [0.0, 0.23, 0.46, 0.55, 0.45, 0.21, 0.0], "images_cell_moment_muB": [0.0, 0.0, 2.0, 2.0, 2.0, 0.0, 0.0]}, {"minimum_eV": 0.0, "height_A": -1.69, "nearest_neighbours_A": {"Se": [2.56, 2.69], "Mo": [2.64, 3.0]}}], "crosses_this_far_from_the_axis_A": 3.1}, "structures": {"about": "Cartesian positions in Å, from r²SCAN+rVV10, of the guest and of 24 of the sheet's atoms about its way.", "cell": [[14.866, 8.583, 0.0], [-14.866, 8.583, 0.0], [0.0, 0.0, 17.0]], "empty": ["Mo 2.14 -0.85 0.00", "Se 3.93 -1.35 1.68", "Se 3.93 -1.35 -1.68", "Se -3.90 1.49 -1.64", "Mo 5.65 -0.39 0.00", "Mo -0.38 -0.86 0.00", "Mo -2.23 2.57 0.00", "Se -2.41 4.35 1.70", "Se -2.41 4.35 -1.70", "Mo 0.11 2.32 0.00", "Se 0.83 0.56 1.72", "Se 0.83 0.56 -1.72", "Mo -0.78 5.26 0.00", "Se 0.81 4.11 1.64", "Se 0.81 4.11 -1.64", "Mo 4.16 2.47 0.00", "Se 5.73 1.48 1.66", "Se 5.73 1.48 -1.66", "Mo 2.55 5.16 0.00", "Se 4.18 4.30 1.67", "Se 4.18 4.30 -1.67", "Mo 0.88 -3.24 0.00", "Se -2.21 -1.35 1.67", "Se -2.21 -1.35 -1.67"], "landing_from_above": ["Mg 2.54 2.06 1.73", "Mo 2.07 -0.82 0.08", "Se 3.95 -1.30 1.70", "Se 3.87 -1.28 -1.62", "Se -3.91 1.49 -1.64", "Mo 5.68 -0.38 -0.02", "Mo -0.46 -0.91 0.02", "Mo -2.27 2.56 0.02", "Se -2.44 4.35 1.72", "Se -2.40 4.35 -1.68", "Mo 0.04 2.27 0.09", "Se 0.56 0.43 1.90", "Se 0.75 0.55 -1.65", "Mo -0.78 5.24 0.04", "Se 0.82 4.13 1.73", "Se 0.82 4.04 -1.56", "Mo 4.39 2.55 -0.08", "Se 5.82 1.49 1.64", "Se 5.86 1.44 -1.75", "Mo 2.56 5.15 0.01", "Se 4.24 4.34 1.67", "Se 4.20 4.38 -1.74", "Mo 0.85 -3.24 0.01", "Se -2.30 -1.41 1.67", "Se -2.24 -1.39 -1.69"], "deepest_minimum": ["Mg -0.92 0.92 1.95", "Mo 2.20 -0.79 0.02", "Se 3.97 -1.44 1.70", "Se 3.94 -1.38 -1.65", "Se -3.89 1.50 -1.63", "Mo 5.66 -0.45 0.03", "Mo -0.32 -0.87 -0.18", "Mo -2.26 2.55 0.04", "Se -2.46 4.37 1.70", "Se -2.44 4.34 -1.68", "Mo 0.29 2.40 0.00", "Se 2.11 1.27 1.54", "Se 0.98 0.65 -1.75", "Mo -0.83 5.29 0.01", "Se 0.75 4.23 1.68", "Se 0.75 4.18 -1.66", "Mo 4.03 2.34 0.10", "Se 5.71 1.45 1.69", "Se 5.66 1.45 -1.60", "Mo 2.46 5.17 0.02", "Se 4.11 4.26 1.69", "Se 4.09 4.20 -1.60", "Mo 0.85 -3.22 -0.01", "Se -2.12 -1.35 1.64", "Se -2.20 -1.40 -1.75"], "top_of_the_path": ["Mg 2.30 2.00 0.00", "Mo 2.08 -0.89 0.00", "Se 3.91 -1.30 1.67", "Se 3.91 -1.30 -1.67", "Se -3.99 1.48 -1.67", "Mo 5.67 -0.36 0.00", "Mo -0.46 -0.93 0.00", "Mo -2.44 2.60 0.00", "Se -2.48 4.39 1.72", "Se -2.48 4.39 -1.72", "Mo -0.21 2.26 0.00", "Se 0.68 0.50 1.73", "Se 0.68 0.50 -1.73", "Mo -0.82 5.23 0.00", "Se 0.76 4.02 1.62", "Se 0.76 4.02 -1.62", "Mo 4.73 2.69 0.00", "Se 5.95 1.44 1.75", "Se 5.95 1.44 -1.75", "Mo 2.56 5.09 0.00", "Se 4.25 4.41 1.74", "Se 4.25 4.41 -1.74", "Mo 0.85 -3.27 0.00", "Se -2.27 -1.40 1.68", "Se -2.27 -1.40 -1.68"]}, "run_times": ["relaxation with r²SCAN+rVV10 in our DFT code (3 atoms): 7 s on 8 vCPUs (AMD EPYC).", "starting structures, relaxed by the learned potential PET-MAD-S 1.6 (77 atoms): 75 s on 4 vCPUs (AMD EPYC).", "r²SCAN+rVV10 relaxations in our DFT code, with searches for lower electronic states, 24 runs (77 to 78 atoms): 185 to 1,369 s each on 16 vCPUs (AMD EPYC, Intel Xeon).", "a search for resting places and paths, by the learned potential PET-MAD-S 1.6 (78 atoms): 1,000 s on 8 vCPUs (AMD EPYC).", "r²SCAN+rVV10 climbing elastic band in our DFT code, with a search for lower electronic states at its top, 2 runs (78 atoms): 520 to 2,579 s each on 16 vCPUs (AMD EPYC).", "single points in our DFT code, with searches for lower electronic states, by r²SCAN+rVV10, rev-vdW-DF2, RPBE, 5 runs (1 to 78 atoms): 26 to 1,799 s each on 16 vCPUs (AMD EPYC, Intel Xeon).", "HSE06+rVV10 single point in our DFT code, started from r²SCAN+rVV10's, with searches for lower electronic states, 4 runs (1 to 78 atoms): 22 to 68 s each on one H100.", "single points in our DFT code, with searches for lower electronic states, by r²SCAN+rVV10 (77 atoms): 255 s on 16 vCPUs (AMD EPYC).", "HSE06+rVV10 single point in our DFT code, started from r²SCAN+rVV10's, with searches for lower electronic states (77 atoms): 102 s on one H200.", "r²SCAN+rVV10 relaxation of the solid metal in our DFT code (2 atoms): 8 s on 8 vCPUs (AMD EPYC)."]}